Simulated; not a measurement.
{"formula": "Mo2CoPt", "space_group": "Pmmm", "property": "altermagnetism and spin splitting", "method": {"name": "r²SCAN", "program": "dft", "known_error": "Its classing of a given order agreed with a second analysis for all 137 antiferromagnets in our tests, so it is as sure as the calculated order and structure."}, "notes": ["In the calculated order, spins are opposed in all of the Co–Co pairs at 2.70 Å and in none at 3.89 Å. The real crystal's pattern can be another.", "The values leave out spin–orbit coupling.", "The remaining notes are on the crystal's structure and ground state.", "r²SCAN puts the magnetic metals Cr, Fe and Co too low in energy beside many of their compounds, so one that has been made can seem unstable, most of all where that element is among its competing phases.", "r²SCAN can give a metal moments that are too large, or that the real one lacks, and can choose the wrong order."], "values": {"is_altermagnet": false, "largest_spin_moment_within_a_sphere_μB": 1.58}, "structure": {"cell": {"a": 2.698, "b": 3.892, "c": 5.423}, "sites": [["Mo", "2q", 0, 0, 0.2303], ["Co", "1f", 0.5, 0.5, 0], ["Pt", "1h", 0.5, 0.5, 0.5]], "relaxed_in": "r²SCAN", "starting_structure": "a calculated one from the Alexandria database"}, "ground_state": {"method": "r²SCAN", "program": "dft", "energy_above_hull_meV_per_atom": 65, "magnetic_order": "antiferromagnetic"}, "notes_on_the_results": {"notes": ["It isn't an altermagnet, since a translation takes one spin's atoms to the other's, which makes the two spins' bands the same at every k-point. None of the orders that were searched is one."]}}